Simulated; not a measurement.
{"formula": "Pr2NiO4", "space_group": "I4/mmm", "property": "relaxed structure and formation energy", "method": {"name": "r²SCAN+U (U = 2.4 eV on Ni)", "program": "our DFT code", "known_error": "On oxides and halides with a U in our tests, it missed measured formation enthalpies by 0.03 eV per atom and volumes by 1% on average. Its competing phases and elements may have used any of our builds. Put on one zero, their energies agreed within 0.13 meV per atom in nine of ten, but about one magnetic run in fifty ended in another state."}, "notes": ["The hull is built from a list of measured and predicted phases of these elements, in the same method. Most of those were relaxed by a learned potential and then loosely by DFT, which in a few left the potential's cell as it was.", "The energies of the metals with a U, and of O₂, F₂ and Cl₂, each have a shift that is fitted to measured formation enthalpies.", "A label such as O1 counts that element's sites, in the structure's order.", "The formation energy is relative to double hcp Pr, Ni's fitted energy and O₂'s fitted energy.", "A real form can lie above another if it is made at high pressure or temperature. DFT can also misrank two forms, as r²SCAN puts rutile above anatase, and hcp Co above bcc.", "Pr is calculated as trivalent, with its 4f electrons held in the core, so their moment and levels are left out. Its PAW file is pslibrary's, regenerated with an added f projector that was set by agreement with VASP.", "Holding 4f in the core leaves false steps in formation energy from one lanthanide to the next. In our tests against measurement, and relative to La₂O₃, the sesquioxides in plain r²SCAN are bound too weakly by 0.4 eV for each Pr, 0.25 for Nd and 0.1 for Sm, and too strongly by up to 0.1 for Tb to Er and 0.2 for Tm. Gd's and Lu's, with 4f in the valence, are 0.15 and 0.2 too weak on that scale. The steps are smaller in alloys. The energy above the hull mostly cancels these steps. A frozen 4f shell overstates the lanthanides' contraction. In our r²SCAN tests against measured cells, insulators' volumes were typically 2% too large with Pr or Nd and 1 to 2% too small with Dy to Tm, against 0.5% too large with Y, La or Lu. Pr's filled 4f level can really lie above the anions' bands, and narrow the gap greatly. Pr₂O₃'s measured optical gap is 3.9 eV (quoted by Boust et al., arXiv:2110.00400), while in our test HSE06 gave 5.3 with Pr's 4f shell frozen.", "Its gap is called direct or indirect in the zone of the magnetic cell, which is twice as large as the crystal's primitive cell and folds its bands.", "In our tests on oxides of divalent Mn or Ni, the gap in r²SCAN with a U was mostly too narrow, by up to 1.8 eV.", "r²SCAN+U can choose the wrong magnetic order, or give one to a crystal that really has none."], "caution": "Some of these results are doubtful; see the notes after them.", "values": {"formation_energy_eV_per_atom": -2.93, "energy_above_hull_meV_per_atom": 21, "band_gap_eV": 1.5, "gap_is_direct": false, "least_direct_gap_eV": 2.21, "density_g_per_cm3": 7.29, "volume_Å3_per_atom": 13.17, "magnetic_order_without_4f_moments": "antiferromagnetic", "kind_of_order_is_decided_in_this_method": true, "net_moment_without_4f_moments_μB_per_formula_unit": 0.0, "dimensions_of_bonding": 3, "is_polar": false, "nearest_neighbours_Å": {"Ni–O": 1.92, "Pr–O": 2.34}, "neighbours": {"Pr": "9 O (1 at 2.34, 4 at 2.56 and 4 at 2.77 Å)", "Ni": "6 O (4 at 1.92 and 2 at 2.20 Å) [NiO₆ octahedron, uneven bonds]", "O1": "2 Ni at 1.92 Å (180° apart) and 4 Pr at 2.56 Å", "O2": "1 Ni at 2.20 Å and 5 Pr (1 at 2.34 and 4 at 2.77 Å)"}, "shortest_distances_of_other_pairs_Å": {"Pr–Ni": 3.2, "Pr–Pr": 3.37, "Ni–Ni": 3.85}, "lowest_mixture_of_other_formulas": [{"formula": "Pr2O3", "space_group": "Ia-3", "share_of_atoms": 0.714, "formation_energy_eV_per_atom": -3.637, "structure_is_from": "the Materials Project"}, {"formula": "NiO", "space_group": "Fm-3m", "share_of_atoms": 0.286, "formation_energy_eV_per_atom": -1.234, "structure_is_from": "the Materials Project"}], "energy_above_that_mixture_meV_per_atom": 21}, "measured": ["Measured on Pr2NiO4 (Cmce): volume 13.16 Å³/atom (diffraction)."], "structure": {"cell": {"a": 3.849, "c": 12.441}, "sites": [["Pr", "4e", 0, 0, 0.3645], ["Ni", "2a", 0, 0, 0], ["O", "4c", 0, 0.5, 0], ["O", "4e", 0, 0, 0.1767]], "relaxed_in": "r²SCAN+U (U = 2.4 eV on Ni)", "before_relaxation": {"source": "a calculated one from the Materials Project", "space_group": "I4/mmm", "cell": {"a": 3.882, "c": 12.445}, "sites": [["Pr", "4e", 0, 0, 0.3643], ["Ni", "2a", 0, 0, 0], ["O", "4c", 0, 0.5, 0], ["O", "4e", 0, 0, 0.1779]]}}, "notes_on_the_results": {"notes": ["A learned potential took the relaxation's first steps, and DFT finished it. Its relaxation looked for no distortion of lower symmetry, except any that an order of spins or orbitals brings. A separate calculation of its harmonic phonons, in the same method, gave an imaginary mode. That may mean that the crystal would distort at 0 K, but in a metal or a magnet it can also be only an error of that calculation. These values are for the structure as given.", "Through its 9 O, Pr shares faces with 5 Pr and 4 Ni, edges with 4 Pr, and corners with 8 Pr and 1 Ni. Through its 6 O, Ni shares faces with 8 Pr, and corners with 2 Pr and 4 Ni (Ni–O–Ni 180°).", "Another structure of this formula, a measured one (COD 1006010) in space group Cmce, lies 8 meV per atom below the crystal. That structure has a formation energy of −2.938 eV per atom and 13.5 Å³ per atom, and is listed with 14 atoms in its primitive cell. On its own mesh of k-points, that structure's gap is 2.8 eV in r²SCAN+U (a full calculation may find another magnetic order, and a gap that differs by about 1 eV).", "The relaxed crystal is itself among the listed phases, one from the Materials Project, and the Materials Project or the COD lists a sample in its space group.", "Occupations of the d shells' natural orbitals, out of 1 for each spin, with U = 2.4 eV on Ni: Ni, majority 0.99 × 5 and minority 0.99 × 3, 0.23, 0.15."]}, "run_times": {"relaxation_and_ground_state": ["The learned potential PET-OMat, first guess at the structure, which DFT may not use (7 atoms): 6 s on 4 vCPUs (AMD EPYC).", "Our DFT code, r²SCAN+U single point, 7 runs: from 7 s (7 atoms, 288 k-points, light settings) to 15 s (14 atoms, 144 k-points, spin-polarised, light settings) on 4 vCPUs (AMD EPYC), summing to 68 s.", "Our DFT code, r²SCAN+U single point, 2 runs (14 atoms, spin-polarised): 9 s (200 k-points) and 10 s (144 k-points, light settings) on 16 vCPUs (AMD EPYC).", "Our DFT code, r²SCAN+U search for the lowest filling of the orbitals (7 atoms, 32 k-points, spin-polarised, light settings): 4 s on 4 vCPUs (AMD EPYC).", "Our DFT code, r²SCAN+U relaxation, 2 runs (spin-polarised, 6 steps): 9 s (7 atoms, 400 k-points) and 12 s (14 atoms, 75 k-points) on 16 vCPUs (AMD EPYC).", "Our DFT code, r²SCAN+U single point with band energies, 2 runs (14 atoms, 200 k-points, spin-polarised): 6 s (bands at 8 k-points) and 14 s (bands at 63 k-points) on 16 vCPUs (AMD EPYC).", "Together these used 21 vCPU-minutes."]}}